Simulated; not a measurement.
{"formula": "YFeGa4", "space_group": "P2_1/m", "property": "magnetic ground state among collinear orders", "method": {"name": "r²SCAN", "program": "dft", "known_error": "On metals of V to Ni other than oxides and halides in our tests, it told rightly whether a magnet has a net moment or is an antiferromagnet in 82 of 96, made strong magnets' net moments 14% too large on average, and gave moments to 13 of 22 that have no magnetic order. Its competing phases and elements may have used any of our builds. Put on one zero, their energies agreed within 0.13 meV per atom in nine of ten, but about one magnetic run in fifty ended in another state."}, "notes": ["The moments are spins alone, and a site's is that within a sphere whose radius is about 0.4 of its atom's shortest bond.", "r²SCAN puts the magnetic metals Cr, Fe and Co too low in energy beside many of their compounds, so one that has been made can seem unstable, most of all where that element is among its competing phases.", "Plain r²SCAN's moments in the antiferromagnetic metals that we tested were about right where the measured ones are large, but 1 to 2 μB too high where those are about 2 μB or less. Plain r²SCAN also gives moments, small or large, to many metals that have no magnetic order."], "caution": "Some of these results are doubtful; see the notes after them.", "structure": {"cell": {"a": 4.173, "b": 6.355, "c": 8.025, "beta": 103.64}, "sites": [["Y", "2e", 0.4, 0.25, 0.7656], ["Fe", "2e", 0.6782, 0.25, 0.4469], ["Ga", "2a", 0, 0, 0], ["Ga", "2e", 0.5677, 0.25, 0.1451], ["Ga", "4f", 0.1531, 0.0503, 0.3664]], "relaxed_in": "r²SCAN", "starting_structure": "a guess, made by putting other elements into another crystal's structure, and relaxing or resizing it with learned potentials"}, "values": {"magnetic_order": "antiferromagnetic", "kind_of_order_is_decided_in_this_method": true, "net_moment_μB_per_formula_unit": 0.0, "site_moments_μB": {"Fe": [2.14, -2.14]}, "list_of_orders": [{"order": "spins opposed in half of the Fe–Fe pairs at 3.93 Å, all at 4.09 Å, all at 6.48 Å and half at 7.68 Å", "energy_meV_per_magnetic_atom": -81}, {"order": "the ground state's order (spins opposed in half of the Fe–Fe pairs at 3.93 Å, all at 4.09 Å, none at 6.48 Å and none at 7.68 Å)", "energy_meV_per_magnetic_atom": -78}, {"order": "spins opposed in all of the Fe–Fe pairs at 3.93 Å, none at 4.09 Å, none at 6.48 Å and all at 7.68 Å", "energy_meV_per_magnetic_atom": -65}, {"order": "spins opposed in all of the Fe–Fe pairs at 3.93 Å, none at 4.09 Å, none at 6.48 Å and none at 7.68 Å", "energy_meV_per_magnetic_atom": -54}, {"order": "parallel spins", "energy_meV_per_magnetic_atom": 0}]}, "ground_state": {"method": "r²SCAN", "program": "dft", "energy_above_hull_meV_per_atom": 73}, "notes_on_the_results": {"notes": ["By their coarse meshes of k-points, the list's energies can be several meV off.", "The crystal's relaxation began in space group Cmcm with 12 atoms in the primitive cell, and didn't keep that symmetry.", "Spins are parallel out to 3.69 Å, and opposed in all of the Fe–Fe pairs at 4.12 Å and in all at 4.17 Å. The spins form alternating (102) layers, 2.5 Å apart.", "This is the lowest state found from 14 collinear starts. The list's distances and energies, per Fe, are from rougher runs with fewer k-points, on the structure to which parallel spins first relaxed. With the two compared states relaxed and with the full k-points, this state lies 98 meV per Fe below parallel spins. The order that is lowest in the list was relaxed too, and ended clearly higher. The list leaves out further states, from −48 up."]}}